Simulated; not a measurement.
{"formula": "Ca3Zn4Ga2", "space_group": "C2/m", "property": "orbital make-up of the electronic states", "method": {"name": "r²SCAN, with Löwdin's projections of the states", "program": "our DFT code", "known_error": "In our tests on 61 crystals, our DFT code and VASP agreed within 0.05 eV on a centre and 1 point on a share nine times in ten, but another choice of orbitals often changes a share by 10 to 60% of itself, and typically moves a centre by 0.1 eV, or by 0.3 for an early metal's d and 0.7 for a metal's p."}, "notes": ["Our DFT code projects the states on free atoms' orbitals, made orthogonal by Löwdin's method, and our own script averages over energy, so counts and shares are approximate.", "A shell's centre is the mean energy of the middle 80% of its filled states, over all its element's atoms, and its marks are the means around their 10% and 90% points. Its count includes its share of the bonds, so a formally empty shell has one too.", "In our tests against measurement (in arXiv:1505.05245 and arXiv:2007.11150), r²SCAN put the d states of Zn and Cd 1.6 to 3.2 eV too high.", "Energies are from the Fermi level, and states are counted down to −17 eV. A shell may have gaps between its marks, so its centre is a mean and needn't be a level. Weight in a distant band can pull a mark far out, and the centre too.", "Densities of states are of both spins, and are converged to about 5%, except beside narrow peaks and in dips. Those at the Fermi level are averaged over about 0.1 eV, so beside a steep edge they take in its tail.", "The rest of the states lies in shells that aren't named, such as most elements' outer s, or in no orbital, as between the atoms. Most metals' empty p shells aren't projected on, so their neighbours' counts and shares take in part of that weight.", "The empty d shell of Ca is projected on for the shares, and not for the counts.", "The d shell of Ca is wide enough to take in part of the neighbours' states, so its weight at the Fermi level can be too high."], "structure": {"cell": {"a": 10.663, "b": 4.463, "c": 8.581, "beta": 111.15}, "sites": [["Ca", "2a", 0, 0, 0], ["Ca", "4i", 0.3391, 0, 0.3303], ["Zn", "4i", 0.0672, 0, 0.398], ["Zn", "4i", 0.2816, 0, 0.9464], ["Ga", "4i", 0.382, 0, 0.7162]], "relaxed_in": "r²SCAN", "starting_structure": "a calculated one from the Alexandria database"}, "values": {"filled_shells": {"Zn 3d": {"electrons_per_atom": 10.0, "centre_eV": -7.29, "lower_mark_eV": -7.6, "upper_mark_eV": -7.0}, "Ga 4s": {"electrons_per_atom": 1.6, "centre_eV": -6.1, "lower_mark_eV": -8.0, "upper_mark_eV": -2.6}, "Ga 4p": {"electrons_per_atom": 3.6, "centre_eV": -1.77, "lower_mark_eV": -5.0, "upper_mark_eV": -0.3}}, "states_at_the_fermi_level_per_eV_per_atom": 0.4, "mean_states_per_eV_per_atom_in_ranges_from_the_fermi_level": {"−1.5 to 0 eV": 0.51, "−0.3 to 0 eV": 0.45, "0 to 0.3 eV": 0.36, "0 to 1.5 eV": 0.39}, "shares_at_the_fermi_level_percent": {"Ca 3d": 35, "Ga 4p": 34, "Zn 3d": 1, "Ga 4s": 1, "the rest": 29}, "states_at_the_fermi_level_per_eV_per_atom_of_its_element": {"Ca 3d": 0.42, "Zn 3d": 0.008, "Ga 4s": 0.016, "Ga 4p": 0.6}}, "ground_state": {"method": "r²SCAN", "program": "our DFT code", "energy_above_hull_meV_per_atom": 21, "magnetic_order": "none"}, "notes_on_the_results": {"notes": ["Within 1.5 eV of the Fermi level the density of states, per eV and atom and averaged over about 0.1 eV, is highest (0.66) at −0.65 eV. Within 1.5 eV of the Fermi level it is lowest (0.35) at +0.75 eV."]}, "run_times": {"this_property": ["Our DFT code, r²SCAN single point with density of states, 2 runs (9 atoms, 405 k-points, 2,048-point k-mesh for the density of states): 36 to 43 s each on 16 vCPUs (AMD EPYC).", "Of these, the runs added for the analysis of the shells (methods run: r²SCAN) used 11 vCPU-minutes.", "Of these, the runs added for the analysis of the Fermi level (methods run: r²SCAN) used 9.6 vCPU-minutes.", "A calculation may also rest on runs that weren't added for it."]}}